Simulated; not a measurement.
{"fragment": "CH3C(CH3)NC(CH3)N", "formula": "C5H9N2", "face": "CoSi(100)", "about": "Part of a network of reactions for the thermal atomic layer deposition of CoSi on itself. The slab was cut from the crystal at rev-vdW-DF2's lattice (a = 4.419 Å), and is 7.5 Å thick, with its lowest 50% of atoms held and Co and Si outermost. In rev-vdW-DF2 it had the lowest surface energy, by only 1 to 3%, of 29 endings of 6 low-index faces that aren't polar, each in its smallest cell, at chemical potentials midway between those of the film's equilibria with its two neighbouring solids. In rev-vdW-DF2's tests of this slab with Cl, CO and an adatom, a finer k-mesh than the energies' moved an energy of adsorption by up to 0.008 eV (0.5%), a wider cell (where the site was the same) by 0.005 eV (0.3%), and more held layers by 0.01 eV (0.7%), where the percentages are of those energies' mean size. The clean slab has no moment in rev-vdW-DF2, but r²SCAN+rVV10 has a magnetic state that is 20 meV an atom lower, which isn't used.", "method": "Plane-wave PAW DFT. rev-vdW-DF2 made the structures and vibrations, from starts that learned potentials proposed, and r²SCAN+rVV10, optB88-vdW and RPBE are single points on those structures. optB88-vdW is close kin to rev-vdW-DF2, so their agreement shows little, and RPBE has no dispersion, so it binds large fragments too weakly. A star marks what is adsorbed. Each fragment is alone in its cell on a clean face, where a film that grows is crowded and rough. Energies are electronic, with no zero-point energy unless they say so. The slab is Co48Si48, with its lowest 48 atoms held, in a cell of 1.17 nm² by 25 Å, with a dipole correction. Its k-mesh is 2×2 shifted for structures and 3×3 for energies, which are extrapolated from a Gaussian smearing of 0.2 eV. Each energy had a search for lower electronic states. rev-vdW-DF2's also tested for a magnet, and the other methods have spin only where it found one. Free molecules and solids were relaxed in rev-vdW-DF2 too, in cells and meshes of their own, and each method has one cutoff for them and the slab. Atoms count as bonded within 1.22 times the sum of their covalent radii plus 0.1 Å, and hollows of different stacking aren't told apart. Wavenumbers are with the slab held still, so by the reduced mass the stretch of a bond to one of its atoms is too low, by up to about half where that atom is much the lighter.", "search": "The learned potential PET-MAD relaxed 112 starts, which were made by docking it at random sites. It then tried 96 changes to the lowest. Another learned potential relaxed 144 more starts. DFT relaxed 5 of the proposed structures.", "known_errors": ["Against 9 binding energies of H, O and small molecules on Ru, Rh and Ir, derived from measurements, the mean absolute error was 0.33 eV (29% of the mean size) in rev-vdW-DF2, 0.49 (43%) in r²SCAN+rVV10, 0.33 (29%) in optB88-vdW and 0.29 (25%) in RPBE. In rev-vdW-DF2, all of them were too strong. RPBE's error is mostly that of NH₃ and two alkanes, which it binds too weakly or not at all. In rev-vdW-DF2, 7 differences between them of over 0.2 eV (0.61 on average) were 25% off, and 100% had the right sign. So rev-vdW-DF2 missed our pass mark (0.2 eV and 25%, with differences under 50% off and 85% right in sign). Trends between faces are barely tested. No measured case had a halogen, a precursor or a large ligand, or was on Mo or a compound.", "A random 75 early fragments were searched again, about three times as hard and from another seed. In rev-vdW-DF2 that found a state over 0.1 eV lower (3% of a mean formation energy) in 6 of them, by at most 0.8 eV. The larger ones among them had had about 50 to 65 starts on PET-MAD, where later ones have 112."], "first_starts_that_became_something_else_on_PET-MAD": {"CH3C(CH3)N* + CH3CN*": 4}, "formation_energy_eV": {"reaction": "5 CH4(g) + 2 NH3(g) → CH3C(CH3)NC(CH3)N* + 8.5 H2(g)", "rev-vdW-DF2": 4.18, "r²SCAN+rVV10": 4.83, "optB88-vdW": 4.05, "RPBE": 6.37, "range": "2.32 eV, 48% of their mean size (0.78 eV without RPBE)", "signs": "agree"}, "in_rev-vdW-DF2": {"bonded": "C to 1 Co; N to 1 Co; N to 1 Co and 1 Si", "bonds_to_the_slab_Å": {"C5–Co(s)": [2.16], "N10–Co(s)": [1.89], "N16–Si(s)": [1.76], "N16–Co(s)": [2.06]}, "own_bonds_Å": {"C1–C5": 1.51, "C5–C6": 1.51, "C5–N10": 1.36, "N10–C11": 1.36, "C11–C12": 1.5, "C11–N16": 1.32}, "bader_charge_e": -1.1, "bader_charges_e": {"C1": 0.02, "C5": 0.39, "C6": 0.03, "N10": -1.18, "C11": 1.02, "C12": 0.03, "N16": -1.54}, "work_function_eV": {"clean": 4.79, "with_it": 4.01}, "d_band_centre_of_the_bonded_atoms_when_clean_eV": -1.05, "moment_of_the_cell_μB": 0.4, "largest_move_of_a_slab_atom_Å": 0.26, "wavenumbers_cm-1": "50 59 82 118 137 175 192 213 225 242 243 348 367 417 460 538 622 674 759 886 915 956 987 996 1039 1056 1184 1235 1341 1345 1357 1378 1403 1409 1414 1424 1427 1436 1451 2894 2902 2936 2976 2978 3004 3012 3027 3049", "poses_and_their_eV_above_it_on_the_structures_mesh": [["C to 1 Co; N to 1 Co; N to 1 Co and 1 Si", 0.0], ["C to 1 Co; N to 1 Co and 1 Si (×2)", 0.11], ["N to 1 Co; N to 1 Co and 1 Si", 0.12], ["C to 1 Co; N to 1 Co; N to 1 Co and 2 Si", 0.37]], "structure_Å": "C1 0.00 0.00 2.97; H2 -1.00 -0.09 2.52; H3 -0.12 0.24 4.04; H4 0.50 -0.98 2.91; C5 0.82 1.08 2.31; C6 2.24 1.22 2.79; H7 2.22 1.43 3.88; H8 2.76 2.05 2.29; H9 2.82 0.30 2.64; N10 0.18 2.20 1.86; C11 -0.91 2.92 2.26; C12 -0.89 3.49 3.65; H13 -0.41 4.48 3.62; H14 -0.31 2.86 4.34; H15 -1.91 3.62 4.02; N16 -1.87 3.20 1.40; Co(s) 0.56 1.43 0.19; Si(s) -1.60 2.34 -0.10; Co(s) -2.59 4.62 0.10"}, "notes_on_the_results": {"doubts": ["It has a moment, but r²SCAN+rVV10 would make the whole slab a magnet. So that method ran without spin, and its energy includes rev-vdW-DF2's change with spin, of -0.00 eV."]}, "run_times": ["a search for a fragment's poses with the learned potential PET-MAD (112 atoms): 1,128 s on 16 vCPUs (AMD EPYC).", "relaxations with a learned potential, and not DFT (112 atoms): 30 s on one shared H100.", "rev-vdW-DF2 relaxation of a slab, 6 runs (96 to 112 atoms): 26 to 841 s each on 16 vCPUs (AMD EPYC, Intel Xeon).", "rev-vdW-DF2 single point on a slab, with a search for lower electronic states, 4 runs (96 to 112 atoms): 18 to 691 s each on 16 vCPUs (AMD EPYC, Intel Xeon).", "r²SCAN+rVV10 single point on a slab, with a search for lower electronic states, 2 runs (96 to 112 atoms): 173 to 427 s each on 16 vCPUs (AMD EPYC, Intel Xeon).", "optB88-vdW single point on a slab, with a search for lower electronic states (96 atoms): 42 s on 16 vCPUs (AMD EPYC).", "RPBE single point on a slab, with a search for lower electronic states (96 atoms): 36 s on 16 vCPUs (AMD EPYC).", "rev-vdW-DF2 force constants of an adsorbate by finite differences in the DFT code, 3 runs (112 atoms): 459 to 831 s each on 16 vCPUs (AMD EPYC).", "optB88-vdW single point on a slab, with a search for lower electronic states (112 atoms): 2,001 s on 32 vCPUs (Intel Xeon).", "RPBE single point on a slab, with a search for lower electronic states (112 atoms): 853 s on 32 vCPUs (Intel Xeon)."]}